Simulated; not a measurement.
{"formula": "BN", "space_group": "P6_3/mmc", "property": "large polarons", "method": {"name": "r²SCAN+rVV10, by Fröhlich's model and Feynman's solution of it, from the band masses, the Born charges and the vibrations at Γ, with the response to a field in r²SCAN", "program": "dft", "known_error": "In our tests on six simple semiconductors and halides, the electrons' coupling lay within 20% of the value that follows from measurements in five (listed by Devreese, arXiv:cond-mat/0004497) and was half of it in CuCl (whose measured phonon we took from memory), and holes, edges of d or f bands and compounds of Pb, Bi or Po weren't tested."}, "notes": ["Masses are in electron masses, at the polar phonons' energy from each band edge, and α is the Fröhlich coupling. The model leaves out short-range forces, which can trap a carrier whatever its α.", "The remaining notes are on the crystal's structure and ground state.", "The gap in r²SCAN+rVV10 is typically 20 to 30% too narrow, by our tests."], "caution": "Some of these results are doubtful; see the notes after them.", "structure": {"cell": {"a": 2.499, "c": 7.005}, "sites": [["B", "2c", "1/3", "2/3", 0.25], ["N", "2b", 0, 0, 0.25]], "relaxed_in": "r²SCAN+rVV10", "starting_structure": "a calculated one from the Materials Project"}, "values": {"electron_frohlich_coupling": null, "electron_polaron_binding_meV": null, "electron_polaron_mass_m_e": null, "hole_frohlich_coupling": null, "hole_polaron_binding_meV": null, "hole_polaron_mass_m_e": null, "mean_longitudinal_polar_phonon_meV": null}, "ground_state": {"method": "r²SCAN+rVV10", "program": "dft", "energy_above_hull_meV_per_atom": 14, "magnetic_order": "none"}, "notes_on_the_results": {"notes": ["A vibration at Γ is imaginary, at 48i cm⁻¹, so the crystal would distort. That vibration's kinetic energy is 57% N and 43% B.", "ε∞ is 3.64. What follows is for the undistorted crystal, and leaves out any vibration that stays imaginary with the long wave's own field. By the others, 1/ε∞ − 1/ε₀, as a mean over directions, is 0.0652. The longitudinal polar modes that screen most lie at about 186 meV. Of all this, only ε∞ counts as a value.", "Electrons, at M: the conductivity mass is 0.51, and α uses ⟨√m⟩² = 0.65. Summed over the polar modes, α is 0.46, and with a mean phonon of 182 meV the length √(ħ/2mω) is 5.7 Å. That is only a few atomic spacings, so the model's values are rough. The polaron is bound by 83.3 meV, and its mass is 0.56. With the band's anisotropy, the coupling is taken to add to the polaron's mass as α = 0.59 would in a round band. By direction and band, the masses run from about 0.23 to 2.5 or more, so one mass stands for them only roughly. None of these numbers for the electrons counts as a value, since the crystal would distort.", "Holes, at K: the conductivity mass is 0.90, and α uses ⟨√m⟩² = 0.93. Summed over the polar modes, α is 0.55, and with a mean phonon of 180 meV the length √(ħ/2mω) is 4.8 Å. That is only a few atomic spacings, so the model's values are rough. The polaron is bound by 99.1 meV, and its mass is 0.99. None of these numbers for the holes counts as a value, since the crystal would distort.", "The remaining notes are on the crystal's structure and ground state.", "The crystal lies 14 meV per atom above another structure of this formula, a measured one (COD 9008997) in space group P6_3/mmc too but with its atoms arranged differently."]}, "run_times": {"this_property": ["r²SCAN+rVV10 finite-difference Γ-point phonons with their ground state (4 atoms, 324 k-points): 18 s on 4 vCPUs (AMD EPYC).", "r²SCAN DFPT permittivity and Born charges with their ground state (4 atoms, 324 k-points, 400-point k-mesh for the field's response in a reduced basis): 9 s on 4 vCPUs (AMD EPYC).", "r²SCAN+rVV10 single point with band energies, 2 runs (4 atoms, 324 k-points): 1 s (bands at 49 k-points) and 2 s (bands at 56 k-points) on 4 vCPUs (AMD EPYC).", "Together these used 2.0 vCPU-minutes."]}}